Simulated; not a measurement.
{"formula": "LiHg2I", "space_group": "Cmcm", "property": "orbital make-up of the electronic states", "method": {"name": "r²SCAN+rVV10, with Löwdin's projections of the states", "program": "our DFT code", "known_error": "In our tests on 61 crystals, our DFT code and VASP agreed within 0.05 eV on a centre and 1 point on a share nine times in ten, but another choice of orbitals often changes a share by 10 to 60% of itself, and typically moves a centre by 0.1 eV, or by 0.3 for an early metal's d and 0.7 for a metal's p."}, "notes": ["Our DFT code projects the states on free atoms' orbitals, made orthogonal by Löwdin's method, and our own script averages over energy, so counts and shares are approximate.", "A shell's centre is the mean energy of the middle 80% of its filled states, over all its element's atoms, and its marks are the means around their 10% and 90% points. Its count includes its share of the bonds, so a formally empty shell has one too.", "Energies are from the Fermi level, and states are counted down to −17 eV. A shell may have gaps between its marks, so its centre is a mean and needn't be a level. Weight in a distant band can pull a mark far out, and the centre too.", "Densities of states are of both spins, and are converged to about 5%, except beside narrow peaks and in dips. Those at the Fermi level are averaged over about 0.1 eV, so beside a steep edge they take in its tail.", "These states are calculated without spin–orbit coupling, which would split Hg 5d and I 5p."], "caution": "Some of these results are doubtful; see the notes after them.", "structure": {"cell": {"a": 4.193, "b": 26.152, "c": 4.102}, "sites": [["Li", "4c", 0, 0.2019, 0.25], ["Hg", "4c", 0, 0.5473, 0.25], ["Hg", "4c", 0, 0.9343, 0.25], ["I", "4c", 0, 0.3107, 0.25]], "relaxed_in": "r²SCAN+rVV10", "starting_structure": "a calculated one from the Alexandria database"}, "values": {"filled_shells": {"Hg 5d": {"electrons_per_atom": 10.0, "centre_eV": -7.21, "lower_mark_eV": -8.1, "upper_mark_eV": -6.4}, "I 5p": {"electrons_per_atom": 5.7, "centre_eV": -3.94, "lower_mark_eV": -5.2, "upper_mark_eV": -2.9}}, "states_at_the_fermi_level_per_eV_per_atom": 0.096, "mean_states_per_eV_per_atom_in_ranges_from_the_fermi_level": {"−1.5 to 0 eV": 0.12, "−0.3 to 0 eV": 0.099, "0 to 0.3 eV": 0.12, "0 to 1.5 eV": 0.22}, "shares_at_the_fermi_level_percent": {"Hg 5d": 1, "I 5p": 1, "the rest": 98}, "states_at_the_fermi_level_per_eV_per_atom_of_its_element": {"Hg 5d": 0.003, "I 5p": 0.004}}, "ground_state": {"method": "r²SCAN+rVV10", "program": "our DFT code", "energy_above_hull_meV_per_atom": 81, "magnetic_order": "none"}, "notes_on_the_results": {"notes": ["Within 1.5 eV of the Fermi level the density of states, per eV and atom and averaged over about 0.1 eV, is highest (0.33) at +0.80 eV. Within 1.5 eV of the Fermi level it is lowest (0.088) at −0.05 eV.", "The rest of the states lies in shells that aren't named, such as most elements' outer s, or in no orbital, as between the atoms. At the Fermi level it is so large that the named shells are a poor description. Most metals' empty p shells aren't projected on, so their neighbours' counts and shares take in part of that weight.", "The remaining notes are on the crystal's structure and ground state.", "The crystal's relaxation moved far from the starting structure."]}, "run_times": {"this_property": ["Our DFT code, r²SCAN+rVV10 single point with density of states (8 atoms, 9×9×9 k-mesh, 16×16×16 k-mesh for the density of states): 26 s on 16 vCPUs (AMD EPYC)."]}}